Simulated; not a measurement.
{"formula": "CaB2O(OH)6·2H2O", "space_group": "P-1", "property": "orbital make-up of the electronic states", "method": {"name": "r²SCAN+rVV10, with Löwdin's projections of the states", "program": "our DFT code", "known_error": "In our tests on 61 crystals, our DFT code and VASP agreed within 0.05 eV on a centre and 1 point on a share nine times in ten, but another choice of orbitals often changes a share by 10 to 60% of itself, and typically moves a centre by 0.1 eV, or by 0.3 for an early metal's d and 0.7 for a metal's p."}, "notes": ["Our DFT code projects the states on free atoms' orbitals, made orthogonal by Löwdin's method, and our own script averages over energy, so counts and shares are approximate.", "A shell's centre is the mean energy of the middle 80% of its filled states, over all its element's atoms, and its marks are the means around their 10% and 90% points. Its count includes its share of the bonds, so a formally empty shell has one too.", "What a shell has below the lowest energy that is counted, as in the 2s bands of N, O and F, is left out, so its count can be short.", "Energies are from the valence-band top, and states are counted down to −12 eV. A shell may have gaps between its marks, so its centre is a mean and needn't be a level. Weight in a distant band can pull a mark far out, and the centre too.", "The shares of the highest filled and the lowest empty state are means over any states that are degenerate with them. Those within 0.3 eV can differ, since a flatter band nearby can outweigh that state.", "The empty d shell of Ca is projected on for the shares, and not for the counts.", "The d shell of Ca is wide enough to take in part of the neighbours' states, so its weight in the filled states can be too high.", "The remaining notes are on the crystal's structure and ground state.", "The gap in r²SCAN+rVV10 is typically 20 to 30% too narrow, by our tests."], "caution": "Some of these results are doubtful; see the notes after them.", "structure": {"cell": {"a": 6.451, "b": 7.709, "c": 8, "alpha": 68.81, "beta": 68.27, "gamma": 74.08}, "sites": [["Ca", "2i", 0.0952, 0.501, 0.2366], ["H", "2i", 0.0873, 0.1766, 0.6062], ["H", "2i", 0.1525, 0.7513, 0.4205], ["H", "2i", 0.2106, 0.1952, 0.0451], ["H", "2i", 0.1781, 0.8999, 0.0422], ["H", "2i", 0.2625, 0.9954, 0.2731], ["H", "2i", 0.3063, 0.934, 0.4763], ["H", "2i", 0.3805, 0.982, 0.6937], ["H", "2i", 0.4078, 0.2663, 0.7043], ["H", "2i", 0.3975, 0.4197, 0.4464], ["H", "2i", 0.5083, 0.3243, 0.9939], ["B", "2i", 0.1244, 0.8219, 0.8435], ["B", "2i", 0.3499, 0.4991, 0.7926], ["O", "2i", 0.0138, 0.7068, 0.4422], ["O", "2i", 0.1186, 0.0944, 0.1175], ["O", "2i", 0.1522, 0.6461, 0.8058], ["O", "2i", 0.2061, 0.784, 0.006], ["O", "2i", 0.2412, 0.9692, 0.6814], ["O", "2i", 0.3016, 0.3845, 0.6995], ["O", "2i", 0.3557, 0.3832, 0.9857], ["O", "2i", 0.3619, 0.9123, 0.3503], ["O", "2i", 0.4319, 0.4363, 0.3124]], "relaxed_in": "r²SCAN+rVV10", "starting_structure": "a measured one from the Crystallography Open Database"}, "values": {"filled_shells": {"H 1s": {"electrons_per_atom": 0.4, "centre_eV": -6.33, "lower_mark_eV": -7.7, "upper_mark_eV": -3.5}, "B 2p": {"electrons_per_atom": 1.1, "centre_eV": -5.14, "lower_mark_eV": -7.3, "upper_mark_eV": -2.6}, "O 2p": {"electrons_per_atom": 5.0, "centre_eV": -3.08, "lower_mark_eV": -7.2, "upper_mark_eV": -0.5}}, "shares_within_0.3_eV_of_the_valence_band_top_percent": {"O 2p": 97, "Ca 3d": 1, "the rest": 1}, "shares_within_0.3_eV_of_the_conduction_band_bottom_percent": {"H 1s": 36, "O 2p": 5, "Ca 3d": 3, "B 2p": 1, "the rest": 55}, "shares_of_the_highest_filled_state_percent": {"O 2p": 98, "the rest": 1}, "shares_of_the_lowest_empty_state_percent": {"H 1s": 36, "O 2p": 3, "Ca 3d": 3, "B 2p": 1, "the rest": 58}}, "ground_state": {"method": "r²SCAN+rVV10", "program": "our DFT code", "energy_above_hull_meV_per_atom": 0, "magnetic_order": "none"}, "notes_on_the_results": {"notes": ["The rest of the states lies in shells that aren't named, such as most elements' outer s, or in no orbital, as between the atoms. At the conduction-band bottom it is so large that the named shells are a poor description. Most metals' empty p shells aren't projected on, so their neighbours' counts and shares take in part of that weight."]}, "run_times": {"this_property": ["Our DFT code, r²SCAN+rVV10 single point with density of states, 2 runs (44 atoms, 80 k-points, 640-point k-mesh for the density of states): 93 s to 1.7 min each on 16 vCPUs (AMD EPYC).", "Of these, the runs added for the analysis of the shells (methods run: r²SCAN+rVV10) used 27 vCPU-minutes.", "Of these, the runs added for the analysis of the band edges (methods run: r²SCAN+rVV10) used 25 vCPU-minutes.", "A calculation may also rest on runs that weren't added for it."]}}